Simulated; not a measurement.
{"formula": "Cu2ZnGeSe4", "space_group": "I-4", "property": "phonon spectrum", "method": {"name": "harmonic phonons by finite displacements in r²SCAN", "program": "The DFT code for the forces and phonopy 4.13 for the interpolation, with our own scripts for the force constants and sums", "known_error": "In our tests of r²SCAN on insulators without moments, the highest optical frequency at Γ, without any longitudinal shift, was typically 1.3% from the measured one (91 crystals) and the entropy at 298 K 1.2% (62), with nine in ten within about 6 and 4%, but one soft polar mode was 30% too low."}, "notes": ["The force constants are from frozen waves at 4 distinct wavevectors, on a superlattice that is at least 11 Å across.", "The LO–TO splitting is from Born charges and ε∞ found by perturbation theory with r²SCAN.", "The optical frequencies at Γ are without the shift of the longitudinal modes.", "The sums over the modes are given whether or not the crystal survives to each temperature, and leave out anharmonicity and thermal expansion.", "An instability between the calculated wavevectors could be missed, as could a weak one to a uniform strain.", "The Debye temperature is that of a Debye spectrum with the same mean frequency, and can lie far from the usual one, which rests on the sound waves.", "The dispersion's lines are in the reciprocal axes of the conventional cell, and run from Γ up to the wave that doubles the primitive cell. A point with * is interpolated, which is least sure for the lowest branches, and can make a real mode imaginary. At ζ = 0 the longitudinal modes have their shift for that direction.", "Wavevectors q are in the reciprocal axes of the conventional cell.", "The remaining notes are on the crystal's structure and ground state.", "r²SCAN puts Cu's and Ag's filled d levels too high, so such a compound's gap is typically 0.6 to 1.1 eV too narrow, and can close."], "structure": {"cell": {"a": 5.599, "c": 11.109}, "sites": [["Cu", "2a", 0, 0, 0], ["Cu", "2c", 0, 0.5, 0.25], ["Zn", "2b", 0, 0, 0.5], ["Ge", "2d", 0, 0.5, 0.75], ["Se", "8g", 0.2462, 0.2452, 0.1256]], "relaxed_in": "r²SCAN", "starting_structure": "a calculated one from the Open Quantum Materials Database"}, "values": {"has_imaginary_modes": false, "highest_frequency_cm-1": 269, "optical_frequencies_at_gamma_cm-1": [62, 62, 79, 93, 94, 94, 151, 151, 168, 177, 180, 185, 192, 192, 196, 211, 211, 224, 250, 250, 256], "highest_longitudinal_frequency_at_gamma_cm-1": 265, "frequencies_at_zone_boundary_cm-1": {"q = (1/2, 1/2, 0)": [51, 54, 55, 56, 58, 64, 84, 87, 132, 140, 148, 152, 178, 182, 188, 189, 198, 206, 211, 213, 218, 255, 259, 259], "q = (0, 0, 1)": [55, 55, 61, 61, 67, 74, 74, 79, 112, 119, 156, 156, 179, 190, 190, 191, 198, 200, 212, 212, 219, 258, 258, 269], "q = (1/2, 0, 1/2)": [55, 57, 66, 69, 71, 82, 92, 94, 117, 122, 147, 149, 179, 182, 184, 191, 195, 197, 210, 220, 223, 248, 258, 264]}, "dispersion_cm-1": {"(ζ, 0, 0)": {"ζ = 0": [0, 0, 0, 62, 62, 79, 93, 94, 94, 151, 152, 168, 177, 180, 185, 192, 194, 196, 211, 216, 224, 250, 256, 260], "ζ = 1/4*": [35, 39, 58, 64, 66, 76, 89, 93, 95, 147, 148, 163, 178, 182, 186, 188, 194, 195, 210, 219, 224, 250, 254, 262], "ζ = 1/2*": [57, 59, 61, 64, 77, 86, 89, 92, 111, 135, 137, 154, 178, 182, 183, 192, 195, 196, 209, 220, 223, 249, 258, 264], "ζ = 3/4*": [56, 60, 62, 67, 70, 77, 82, 83, 119, 123, 146, 155, 180, 182, 188, 192, 197, 198, 212, 217, 219, 255, 261, 264], "ζ = 1": [55, 55, 61, 61, 67, 74, 74, 79, 112, 119, 156, 156, 179, 190, 190, 191, 198, 200, 212, 212, 219, 258, 258, 269]}, "(ζ, ζ, 0)": {"ζ = 0": [0, 0, 0, 62, 62, 79, 93, 94, 94, 151, 152, 168, 177, 180, 185, 192, 194, 196, 211, 216, 224, 250, 256, 260], "ζ = 1/8*": [23, 27, 45, 62, 66, 77, 90, 92, 95, 149, 150, 166, 178, 181, 185, 190, 194, 196, 212, 216, 225, 251, 254, 260], "ζ = 1/4*": [41, 52, 61, 65, 71, 82, 84, 88, 94, 145, 148, 160, 179, 182, 184, 191, 193, 197, 212, 216, 224, 252, 255, 260], "ζ = 3/8*": [51, 56, 59, 62, 65, 69, 78, 91, 114, 146, 148, 153, 178, 182, 187, 191, 198, 200, 213, 215, 219, 254, 257, 259], "ζ = 1/2": [51, 54, 55, 56, 58, 64, 84, 87, 132, 140, 148, 152, 178, 182, 188, 189, 198, 206, 211, 213, 218, 255, 259, 259]}, "(0, 0, ζ)": {"ζ = 0": [0, 0, 0, 62, 62, 80, 93, 94, 94, 151, 151, 169, 177, 180, 192, 192, 193, 196, 211, 211, 228, 250, 250, 265], "ζ = 1/4*": [17, 17, 31, 63, 63, 78, 91, 91, 91, 152, 152, 164, 177, 182, 191, 191, 192, 198, 211, 211, 227, 251, 251, 266], "ζ = 1/2*": [34, 34, 60, 63, 63, 74, 85, 85, 88, 153, 154, 154, 178, 187, 191, 191, 192, 201, 212, 212, 224, 254, 254, 267], "ζ = 3/4*": [48, 48, 61, 61, 68, 78, 78, 80, 92, 136, 156, 156, 179, 190, 190, 192, 193, 202, 212, 212, 221, 257, 257, 268], "ζ = 1": [55, 55, 61, 61, 67, 74, 74, 79, 112, 119, 156, 156, 179, 190, 190, 191, 198, 200, 212, 212, 219, 258, 258, 269]}}, "density_of_states": {"bin_width_cm-1": 20, "percent_of_modes": [0, 1, 8, 15, 10, 2, 4, 10, 4, 20, 10, 3, 8, 4]}, "mean_frequency_cm-1": 152, "mean_frequency_by_element_cm-1": {"Cu": 121, "Zn": 144, "Ge": 190, "Se": 160}, "debye_temperature_of_the_mean_frequency_K": 292, "widest_gap_cm-1": 20, "branch_groups": [{"branches": 12, "range_cm-1": [0, 169], "kinetic_energy_percent": {"Se": 39, "Cu": 37, "Zn": 14}}, {"branches": 9, "range_cm-1": [177, 228], "kinetic_energy_percent": {"Se": 68, "Cu": 17, "Zn": 14}}, {"branches": 3, "range_cm-1": [248, 269], "kinetic_energy_percent": {"Ge": 58, "Se": 40}}], "zero_point_energy_meV_per_atom": 28.3, "vibrational_free_energy_meV_per_atom": {"50 K": 27, "100 K": 23, "200 K": 1, "298 K": -32, "600 K": -176, "1000 K": -426}, "vibrational_entropy_J_per_K_mol_atoms": {"50 K": 4.9, "100 K": 13.6, "200 K": 27.4, "298 K": 36.6, "600 K": 53.6, "1000 K": 66.2}, "isochoric_heat_capacity_J_per_K_mol_atoms": {"50 K": 8.6, "100 K": 16.8, "200 K": 22.3, "298 K": 23.7, "600 K": 24.6, "1000 K": 24.8}, "isochoric_specific_heat_at_298_K_J_per_g_K": 0.326, "mean_on_site_force_constant_N_per_m": {"Cu": 66, "Zn": 97, "Ge": 185, "Se": 139}, "rms_displacement_along_one_axis_at_298_K_Å": {"Cu": 0.127, "Zn": 0.114, "Ge": 0.092, "Se": 0.097}, "rms_displacement_along_one_axis_at_0_K_Å": {"Cu": 0.053, "Zn": 0.049, "Ge": 0.041, "Se": 0.042}, "rms_displacement_by_axis_at_298_K_Å": {"Cu": {"c": 0.126, "perpendicular to c": 0.127}, "Zn": {"c": 0.113, "perpendicular to c": 0.115}, "Ge": {"c": 0.09, "perpendicular to c": 0.092}, "Se": {"c": 0.098, "perpendicular to c": 0.097}}}, "measured": ["Measured on Cu2ZnGeSe4 (I-42m): Debye temperature 260 K (polycrystal, from elastic constants, from ultrasonic pulse-echo speeds of sound)."], "ground_state": {"method": "r²SCAN", "program": "dft", "energy_above_hull_meV_per_atom": 3, "magnetic_order": "none"}, "notes_on_the_results": {"notes": ["The zone's boundary is listed only where a wave doubles the cell. The softest mode there has 46% of its kinetic energy on Se, 38% on Cu and 15% on Zn, and moves the atoms mostly perpendicular to c. Cu moves furthest."]}, "run_times": {"this_property": ["r²SCAN single point (8 atoms, 288 k-points): 28 s on 4 vCPUs (AMD EPYC).", "r²SCAN single point, 58 runs: from 18 s (8 atoms, 288 k-points) to 52 s (16 atoms, 144 k-points) on 16 vCPUs (AMD EPYC), summing to 35 min.", "r²SCAN DFPT permittivity and Born charges with their ground state (8 atoms, 245 k-points, further k-points of its own for the field's response): 51 s on 16 vCPUs (AMD EPYC).", "phonopy, phonon spectrum and thermal properties from given force constants (8 atoms): 2 s on 4 vCPUs (AMD EPYC).", "phonopy, phonon density of states from given force constants (8 atoms): 3 s on 4 vCPUs (AMD EPYC).", "phonopy, phonon dispersion from given force constants (8 atoms): 2 s on 4 vCPUs (AMD EPYC).", "Together these used 9.6 vCPU-hours."]}}